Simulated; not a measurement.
{"property": "adsorption energy", "adsorbate": "SO2", "adsorbate_name": "sulfur dioxide", "adsorbate_formula": "O2S", "surface": "bare RuAl(110)", "series": ["Adsorption of SO2 on bare silicides and aluminides, changing the compound"], "definition": "The energy of the slab with one adsorbate, less those of the relaxed clean slab and the free adsorbate, so that a negative one means binding. It has no zero-point, thermal or spin–orbit term.", "method": "Plane-wave PAW DFT, with a dipole correction and Gaussian smearing of 0.2 eV, extrapolated to none. r²SCAN+rVV10 relaxed the slabs at a cutoff of 570 eV with a shifted 2×2 mesh, and their energies are single points with a Γ-centred 3×3 mesh. rev-vdW-DF2 and vdW-DF2 each relaxed the lowest structure and its references again, with no search of its own (so a looser form may be lower in it) and with the slab scaled to its own lattice, at 510 eV (570 for vdW-DF2). The free adsorbate is in a box, at Γ with 0.01 eV of smearing. The DFT code's cutoffs are the middle of a smooth edge, and its single points have its search for lower electronic states. The slab's runs have no spin, though r²SCAN+rVV10 would lower the clean one's free energy at this smearing by 0.04 eV by making it magnetic, which is probably an artefact.", "slab": "The slab was cut from the bulk crystal, with 4 atomic layers. The lowest 2 are held at the bulk's places. Its cell has 32 Ru and 32 Al, and one adsorbate on one side, which is 1.00 per nm².", "search": "The learned potential PET-MAD with D3 and another learned potential proposed poses from 208 starts and 24 further moves. DFT took a few steps in 10 trials, and went on to relax 4. The search was for the whole molecule, and didn't look for its reactions, whose products may lie much lower. Starts were put in contact, so a barrier may lie between the gas and a structure here.", "known_errors": "Against 16 measured energies of NH₃ and small organic molecules on Cu, Ag, Au and Pt, r²SCAN+rVV10 failed our check. It missed them by 0.22 eV on average (31% of their mean), always binding too strongly, and changes between like cases by 0.22 eV (42%). The other methods' errors in the energies were 11% in rev-vdW-DF2, 34% in vdW-DF2 and 55% in RPBE (4 cases). Against the RPA on its own structures, on Cu, Ru, Mo and TiN, r²SCAN+rVV10 bound molecules more strongly by 0.42 eV on average (44%, in 38 cases), and atoms and radicals by 0.45 eV (12%, in 17). rev-vdW-DF2 did so by 21% and 13%. In 70 random cases, two searches that were at least as thorough as this one differed by over 0.05 eV in five (by up to 1.2 eV, or about 50%), and in a sixth only one of them found a minimum with the molecule whole. So a lower structure is missed in a few per cent or more. In 25 cases, 1.3 to 2 times the area moved the energy by 0.02 eV on average (1%), and 0.19 at most. On ten metallic faces two more held layers moved CO's and O's energies by 0.06 eV on average (2%), and by 0.13 at most.", "adsorption_energy_eV": {"r²SCAN+rVV10": -2.59, "rev-vdW-DF2": -2.27, "vdW-DF2": -1.56}, "agreement": "The 3 functionals agree on the sign. They span 1.03 eV, or 40% of r²SCAN+rVV10's value.", "log10_of_the_desorption_rate_per_s": {"about": "Only an estimate, which takes the binding energy for the barrier. Its prefactor of 1e16 per second is assumed, and could be off by two or three powers of ten. Each 0.1 eV of error in the energy is about another, and r²SCAN+rVV10 mostly binds too strongly, so the true rate is probably higher, and may lie outside the range. A reaction may come first.", "150 °C": {"r²SCAN+rVV10": -15, "range_over_the_functionals": [-15, -3]}, "300 °C": {"r²SCAN+rVV10": -7, "range_over_the_functionals": [-7, 2]}}, "in_r²SCAN+rVV10": {"geometry": {"about": "A bond here is a distance within 0.4 Å of the sum of two covalent radii, or 0.3 Å with H.", "binding": "Its S is bonded to 2 Ru of the surface; 1 of its O is bonded to 1 Al of the surface.", "bonds_to_the_surface": {"adsorbate S (which had bonds to 2 O) to surface Ru": {"ang": [2.24, 2.24], "bond_index_ICOBI": [0.56, 0.56]}, "adsorbate O (which had bonds to 1 S) to surface Al": {"ang": [1.88], "bond_index_ICOBI": [0.45]}}, "height_of_its_lowest_S_over_the_outermost_Al_and_Ru_ang": 1.7, "its_most_changed_bonds_free_and_adsorbed_ang": {"S–O": [[1.437, 1.574], [1.437, 1.452]]}, "angles_free_and_adsorbed_deg": {"at its bonded S": [[119.1], [111.0]]}, "largest_move_in_the_slab_but_for_H_ang": {"Al": 0.17}, "shortest_distance_to_its_periodic_images_ang": 8.64}, "parts_of_the_energy_eV": {"straining_the_slab": 0.28, "straining_the_adsorbate": 0.53, "joining_the_two_in_those_shapes": -3.4}, "rVV10's_term_within_the_whole_eV": -0.27, "bader_charges_e": {"net_on_the_adsorbate's_atoms": -0.97, "at_its_closest_bonds_before_and_after": {"adsorbate S (which had bonds to 2 O)": [2.46, 1.67], "surface Ru": [-1.84, -1.4], "adsorbate O (which had bonds to 1 S)": [-1.23, -1.39], "surface Al": [1.72, 2.13]}}, "dipole_of_the_free_adsorbate_debye": 1.56, "work_function_clean_and_covered_eV": [4.82, 5.58], "d_band_centre_of_the_clean_site_from_the_fermi_level_eV": {"Ru": -0.92}, "vibrations": {"about": "Harmonic and unscaled. The slab is fixed but for atoms bonded to the adsorbate (unless 6.5 or more times as heavy as their partner), so some modes are partly the slab's. The zero-point change is with all of it fixed. The adsorbed list has only modes with over 12% of their kinetic energy on the adsorbate. Modes against the surface are rough, and those under 100 cm⁻¹ aren't listed.", "free_per_cm": [1369, 1166, 519], "adsorbed_per_cm": [1207, 794, 577, 401, 317, 290, 262, 234, 194, 179, 170, 145, 129, 123], "change_of_zero_point_energy_on_adsorption_eV": 0.05}, "other_relaxed_structures": [{"binding": "Its S is bonded to 1 Ru of the surface; 1 of its O is bonded to 1 Al of the surface; 1 of its O is bonded to 1 Al and 1 Ru of the surface.", "closest_bonds": ["adsorbate S (which had bonds to 2 O) to surface Ru, 2.21 Å", "adsorbate O (which had bonds to 1 S) to surface Al, 1.86 Å"], "energy_from_the_same_zero_eV": -2.54}, {"binding": "Its S is bonded to 1 Ru of the surface; 2 of its O are each bonded to 1 Al and 1 Ru of the surface.", "closest_bonds": ["adsorbate S (which had bonds to 2 O) to surface Ru, 2.20 Å", "adsorbate O (which had bonds to 1 S) to surface Al, 1.91 Å"], "energy_from_the_same_zero_eV": -2.44}, {"binding": "Its S is bonded to 1 Ru of the surface; 1 of its O is bonded to 1 Ru of the surface; 1 of its O is bonded to 1 Al of the surface.", "closest_bonds": ["adsorbate S (which had bonds to 2 O) to surface Ru, 2.27 Å", "adsorbate O (which had bonds to 1 S) to surface Ru, 2.07 Å"], "energy_from_the_same_zero_eV": -2.42}], "structure": {"about": "In Å, from the slab's nearest atom, with z along the outward normal.", "cell_ang": [[11.907, 0.0, 0.0], [-5.954, 8.42, 0.0], [0.0, 0.0, 23.0]], "adsorbate": ["O 0.00 2.67 2.92", "S 0.00 1.99 1.63", "O 0.00 0.43 1.82"], "nearest_atoms_of_the_slab": ["Al 0.00 0.00 0.00", "Ru 1.50 2.31 0.01", "Ru -1.50 2.30 0.00", "Al -0.01 4.43 -0.10", "Ru -1.50 -2.04 -0.09", "Ru 1.49 -2.04 -0.09", "Al 2.97 0.12 -0.08", "Al -2.98 0.12 -0.08", "Al 0.00 2.26 -2.13", "Al 2.95 4.38 -0.06"]}}, "as_the_other_functionals_relaxed_it": {"rev-vdW-DF2": {"lattice_longer_by_percent": 0.5, "bond_from_its_S_to_Ru_ang": 2.26}, "vdW-DF2": {"lattice_longer_by_percent": 2.7, "bond_from_its_S_to_Ru_ang": 2.33}}, "orbital_levels_from_the_vacuum_eV": {"about": "An empty level within 1.2 eV of the vacuum is left out.", "r²SCAN+rVV10": {"free_adsorbate": {"highest_filled": -8.32, "lowest_empty": -4.34}}}, "runs_below": "They are those on the slab with its adsorbate, and any that ran out of memory. The references' had like inputs, and are left out with their warnings. The first steps were stopped after six on purpose, which the DFT code can call a failure.", "run_times": ["relaxations with a learned potential, and not DFT (67 atoms): 18 s on one shared H100.", "search for poses with the learned potential PET-MAD-S 1.6.0 and D3 (67 atoms): 310 s on 16 vCPUs (AMD EPYC).", "r²SCAN+rVV10 first steps from several poses in the DFT code, 3 runs (67 atoms): 205 to 427 s each on 8 vCPUs (AMD EPYC, Intel Xeon).", "r²SCAN+rVV10 relaxation (67 atoms): 67 s on 8 vCPUs (AMD EPYC).", "r²SCAN+rVV10 forces at displaced structures, for vibrations, in the DFT code, 2 runs (67 atoms): 1,135 to 1,369 s each on 8 vCPUs (AMD EPYC).", "r²SCAN+rVV10 single point, 5 runs (67 atoms): 175 to 335 s each on 8 vCPUs (AMD EPYC, Intel Xeon).", "rev-vdW-DF2 relaxation (67 atoms): 54 s on 8 vCPUs (AMD EPYC).", "rev-vdW-DF2 single point (67 atoms): 162 s on 8 vCPUs (Intel Xeon).", "vdW-DF2 relaxation (67 atoms): 227 s on 8 vCPUs (Intel Xeon).", "vdW-DF2 single point (67 atoms): 53 s on 8 vCPUs (AMD EPYC)."]}